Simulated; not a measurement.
{"formula": "Cd2SiO4", "space_group": "Fddd", "property": "electric field gradients and quadrupole couplings", "method": {"name": "r²SCAN", "program": "dft", "known_error": "In our tests on 74 crystals, 83 quadrupole couplings of various elements lay typically 10% from the measured ones, and within 25% four times in five, though small ones can be far off."}, "notes": ["The gradients are for atoms at rest. Vzz is the tensor's principal value of largest size. A coupling is the size of eQVzz/h, for the isotope's tabulated quadrupole moment Q (Stone, IAEA, INDC(NDS)-0833, 2021).", "The remaining notes are on the crystal's structure and ground state.", "The gap of an oxide of Zn, Cd, In or tetravalent Sn in r²SCAN is often half the real one."], "caution": "Some of these results are doubtful; see the notes after them.", "structure": {"origin_choice": 2, "cell": {"a": 6.013, "b": 9.815, "c": 11.871}, "sites": [["Cd", "16f", 0.125, 0.4407, 0.125], ["Si", "8a", 0.125, 0.125, 0.125], ["O", "32h", 0.0306, 0.2709, 0.4488]], "relaxed_in": "r²SCAN", "starting_structure": "a calculated one from the Materials Project"}, "values": {"sites": {"Cd": {"Vzz_1e21_V_per_m2": -13.0, "asymmetry": 0.58}, "Si": {"Vzz_1e21_V_per_m2": 1.3, "asymmetry": 0.87}, "O": {"Vzz_1e21_V_per_m2": -4.45, "asymmetry": 0.54, "Vzz_axis": "at 86° to its shortest bond (to Si)", "isotope": "17O", "quadrupole_coupling_size_MHz": 2.75, "highest_NQR_line_MHz": 0.785}}}, "ground_state": {"method": "r²SCAN", "program": "dft", "energy_above_hull_meV_per_atom": 0, "magnetic_order": "none"}, "notes_on_the_results": {"notes": ["By Löwdin's projections, O's p orbital along the axis of Vzz holds 1.82 electrons, and the two across it 1.72 each on average. These counts move charge from anions to cations, so they compare only between sites with like neighbours, and to about 0.03 electron. In our tests an imbalance of under 0.2 electron followed the gradient poorly.", "Where the asymmetry is near 1, Vzz's sign and axis say little."]}, "run_times": {"this_property": ["r²SCAN single point with electric field gradients (14 atoms, 245 k-points): 13 s on 4 vCPUs (AMD EPYC).", "r²SCAN single point (14 atoms, 245 k-points): 23 s on 4 vCPUs (AMD EPYC).", "Together these used 2.4 vCPU-minutes."]}}